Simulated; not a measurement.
{"formula": "TiO2", "space_group": "I4_1/amd", "property": "self-trapping of a carrier as a small polaron", "of": {"carrier": "electron"}, "method": {"name": "r²SCAN supercell at one k-point, searched from several distortions in PBEsol, with the carrier's self-interaction avoided by taking its energy from an orbital of the distorted, neutral cell and its forces from a run with a twentieth of it", "program": "VASP 6.6.1, with our DFT code for the permittivities", "known_error": "In 34 cases in oxides and halides, of which only three were free holes, it agreed with measurement on whether a carrier traps itself."}, "notes": ["A starting distortion around a single atom was calculated for Ti, and for no other element.", "The remaining notes are on the crystal's structure and ground state.", "The gap in r²SCAN is typically 20 to 30% too narrow, by our tests."], "structure": {"origin_choice": 2, "cell": {"a": 3.778, "c": 9.583}, "sites": [["Ti", "4a", 0, 0.75, 0.125], ["O", "8e", 0, 0.25, 0.0823]], "relaxed_in": "r²SCAN", "starting_structure": "a measured one from the Crystallography Open Database"}, "values": {"trapping_energy_eV": 0.0}, "ground_state": {"method": "r²SCAN", "program": "our DFT code", "energy_above_hull_meV_per_atom": 0, "magnetic_order": "none"}, "notes_on_the_results": {"notes": ["The supercell has 72 atoms, and its images lie 9.6 Å apart. In that cell, at one mean-value k-point, away from Γ, VASP relaxed two starting distortions with PBEsol, in which none bound the electron, and then the likeliest of them with r²SCAN. In r²SCAN, at that k-point, the undistorted cell's lowest empty orbital is 93% on Ti and 7% on O, counting only what lies within spheres about the atoms, which would miss much of it if it is s-like.", "No self-trapped electron was found. From the likeliest starting structure it spread too far to count as localised in both functionals, even when the forces that it exerts on the atoms were artificially increased. So the trapping energy is given as 0. A large polaron, wider than the cell, isn't ruled out."]}, "run_times": {"this_property": ["Our DFT code, r²SCAN single point (6 atoms, 147 k-points): 3 s on 4 vCPUs (AMD EPYC).", "Our DFT code, r²SCAN DFPT Γ-point phonons, permittivity and Born charges with their ground state (6 atoms, 200 k-points, further k-points of its own for the field's response): 23 s on 4 vCPUs (Intel Xeon).", "pydefect, finite-size charge corrections, 2 runs: 2 s each on 4 vCPUs (AMD EPYC)."]}}